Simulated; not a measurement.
{"formula": "La2TiO5", "space_group": "Pnma", "property": "surface energy and band edges", "of": {"face": "(1 0 1)", "termination": "O, with Ti at 0.44 Å beneath it as cut"}, "method": {"name": "r²SCAN on a slab, with HSE06 for the band edges that are marked so", "program": "dft", "known_error": "In our tests on ten faces, ionisation energies were on average 0.4 eV off in HSE06 and 0.8 in r²SCAN, and up to 1.1 and 1.7 too low (MgO), and seven faces' affinities 0.3 and 0.4 eV off on average, and up to 0.9 and 1.2; the surface energy is untested."}, "notes": ["The band edges are the crystal's own, and leave out the face's states in the gap.", "The cut parts a slightly buckled plane of atoms, and a face that ends in the whole plane can have very different values.", "The cut breaks 6.4 La–O (2.51 to 2.53 Å) and 3.2 Ti–O (1.78 Å) bonds per nm², for the two new faces together.", "The slab is bare and stoichiometric. A learned potential (PET-OMat) chose its cut and starting positions, from which r²SCAN relaxed it, with its middle held. A reconstruction may have been missed.", "The remaining notes are on the crystal's structure and ground state.", "In a wide-gap oxide of Ti, V, Nb, Ta, Mo or W, the gap in r²SCAN is typically 0 to 15% below the measured edge of absorption, by our tests."], "caution": "Some of these results are doubtful; see the notes after them.", "structure": {"cell": {"a": 11.037, "b": 3.929, "c": 11.432}, "sites": [["La", "4c", 0.096, 0.25, 0.2157], ["La", "4c", 0.1364, 0.25, 0.5607], ["Ti", "4c", 0.1934, 0.25, 0.8722], ["O", "4c", 0.0384, 0.25, 0.83], ["O", "4c", 0.2264, 0.25, 0.0337], ["O", "4c", 0.2618, 0.25, 0.3758], ["O", "4c", 0.281, 0.25, 0.7298], ["O", "4c", 0.4915, 0.25, 0.102]], "relaxed_in": "r²SCAN", "starting_structure": "a measured one from the Crystallography Open Database", "slab": {"atoms": 96, "thickness_A": 23.8, "surface_cell": {"a": 3.93, "b": 15.89, "gamma": 90.0}}}, "values": {"surface_energy_J_per_m2": 1.02, "ionisation_energy_eV": 5.79, "electron_affinity_eV": 1.95, "ionisation_energy_hse06_eV": 6.49, "electron_affinity_hse06_eV": 1.36, "gap_at_face_eV": 2.74, "filled_surface_states_above_valence_top_eV": 0.69, "empty_surface_states_below_conduction_bottom_eV": 0.42, "tensile_surface_stress_averaged_over_directions_N_per_m": 1.8, "outer_atoms_move_out_from_slab_middle_A": {"O": -0.44}}, "ground_state": {"method": "r²SCAN", "program": "dft", "energy_above_hull_meV_per_atom": 0, "magnetic_order": "none"}, "notes_on_the_results": {"notes": ["Relaxing moves O atoms by up to 1.1 Å, so the values are of a face that has rearranged, and may no longer end as it was cut."]}, "run_times": {"this_property": ["The learned potential PET-OMat, first guess at the structure, which DFT may not use (32 atoms): 8 s on 4 vCPUs (AMD EPYC).", "The learned potential PET-OMat, screening and relaxations of candidate slabs, 3 runs (at most 128 atoms): from 1.8 min (1 face) to 12 min (14 faces) on 16 vCPUs, summing to 18 min.", "r²SCAN relaxation in a fixed cell, 6 runs (cell with vacuum): from 96 s (32 atoms, 10 k-points, 6 steps) to 85 min (192 atoms, 4 k-points, 8 steps) on 16 vCPUs (AMD EPYC), summing to 2.2 h.", "r²SCAN single point, 7 runs (cell with vacuum): from 27 s (64 atoms, 4 k-points) to 26 min (192 atoms, 4 k-points) on 16 vCPUs (AMD EPYC), summing to 38 min.", "r²SCAN single point, 5 runs (32 atoms): from 35 s (36 k-points) to 93 s (12 k-points, cell with vacuum) on 4 vCPUs (AMD EPYC), summing to 4.4 min.", "r²SCAN single point with band energies (192 atoms, 4 k-points, bands at 12 k-points, cell with vacuum): 11 min on 32 vCPUs (AMD EPYC).", "r²SCAN single point with band energies, 2 runs (32 atoms, bands at 1 k-point): 26 s (12 k-points) and 35 s (24 k-points) on 4 vCPUs (AMD EPYC).", "r²SCAN single point with band energies, 2 runs (12 k-points, bands at 21 k-points, cell with vacuum): 3.8 min (64 atoms) and 4.4 min (96 atoms) on 16 vCPUs (AMD EPYC).", "HSE06 single point with band energies (32 atoms, 12 k-points, bands at 2 k-points): 3.1 min on 16 vCPUs (AMD EPYC).", "HSE06 single point (128 atoms, 2 k-points, cell with vacuum): 3.0 h on 32 vCPUs (Intel Xeon).", "HSE06 single point, 2 runs (cell with vacuum): 6.1 min (32 atoms, 8 k-points) and 23 min (64 atoms, 4 k-points) on 16 vCPUs (AMD EPYC).", "Together these used 164 vCPU-hours.", "These runs were for 3 cuts of its faces together."]}}